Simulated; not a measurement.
{"formula": "ZrTiRh4Zn2", "space_group": "P4/mmm", "property": "plasma frequency and Fermi velocity", "method": {"name": "r²SCAN", "program": "The DFT code and BoltzTraP2 26.3.1", "known_error": "In our tests on 28 metals, its plasma frequencies missed the measured ones by 13% in the median and were mostly too high, most of all in the magnets Fe and FeSn, at 1.7 and 2.6 times the measured."}, "notes": ["BoltzTraP2 interpolated the bands from 1056 irreducible k-points. The sums over the Fermi surface are at 300 K, without spin–orbit coupling. The plasma frequency is Drude's, unscreened. All electrons are taken to have one mean free path λ, which isn't calculated. Correlations that make electrons heavier are left out."], "values": {"plasma_frequency_eV": 2.66, "rms_fermi_velocity_1e5_m_per_s": 5.08, "resistivity_times_mean_free_path_1e-16_ohm_m2": 37.4, "lowest_plasma_frequency_eV": 2.5, "highest_plasma_frequency_eV": 2.94, "resistivity_times_mean_free_path_along_best_axis_1e-16_ohm_m2": 29.4, "resistivity_times_mean_free_path_along_worst_axis_1e-16_ohm_m2": 43.3}, "structure": {"cell": {"a": 4.339, "c": 6.188}, "sites": [["Zr", "1a", 0, 0, 0], ["Ti", "1d", 0.5, 0.5, 0.5], ["Rh", "4i", 0, 0.5, 0.2605], ["Zn", "1b", 0, 0, 0.5], ["Zn", "1c", 0.5, 0.5, 0]], "relaxed_in": "r²SCAN", "starting_structure": "a calculated one from the Open Quantum Materials Database"}, "ground_state": {"method": "r²SCAN", "program": "dft", "energy_above_hull_meV_per_atom": 7, "magnetic_order": "none"}, "notes_on_the_results": {"notes": ["The plasma frequency is 2.50 eV in the ab plane and 2.94 along c, with a root mean square of 2.66. On their own k-mesh, these sums have 0.15 states per eV and atom at the Fermi level.", "The resistivity times λ is 43.3 × 10⁻¹⁶ Ω m² in the ab plane and 29.4 along c, with a harmonic mean of 37.4."]}, "run_times": {"this_property": ["r²SCAN single point with band energies, 2 runs (8 atoms, 392 k-points): 16 s (bands at 75 k-points) and 17 s (bands at 168 k-points) on 4 vCPUs (AMD EPYC).", "r²SCAN single point with band energies, 5 runs (8 atoms, 392 k-points): from 10 s (bands at 432 k-points) to 17 s (bands at 320 k-points) on 16 vCPUs (AMD EPYC), summing to 69 s.", "BoltzTraP2, band interpolation and Boltzmann transport, 4 runs (8 atoms, 7 bands): from 5 s (75 irreducible k-points) to 12 s (1,056 irreducible k-points) on 4 vCPUs (AMD EPYC), summing to 28 s.", "Together these used 22 vCPU-minutes."]}}